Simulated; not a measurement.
{"formula": "YAuZn3", "space_group": "P2_1/m", "property": "optical response and colour of a metal", "method": {"name": "r²SCAN", "program": "dft", "known_error": "In our tests on 21 metals, its reflectance near 633 nm missed the measured one by 4 percentage points in the median, but by 19 to 28 in copper, TiN and AuAl₂, and in an earlier test by 38 in VN."}, "notes": ["The spectrum is that of independent particles, without local fields or spin–orbit coupling. The free electrons' damping isn't calculated, but taken as 0.1 eV. The transitions between bands are smeared by 0.1 eV, and their lifetimes, which would smooth peaks and dips, are left out.", "A reflectance is a flat surface's at normal incidence, and the colour is that of its mirror reflection in daylight. They and ε are means over polarisations. The film is free-standing and has that mean ε, and the sunlight is AM1.5G. The sphere is far smaller than the wavelength, and a value for a range is a mean over photon energy.", "r²SCAN puts the filled d bands of Au too high, so any transitions from them begin too low, in a true metal by some tenths of an eV.", "The lowest plasmon is taken as the first energy at which ε₁ rises through zero with an ε₂ under 2, or under 5 if that zero is sharp. The strongest peak of energy loss can lie far higher. Over 8 eV ε₁ often grazes zero, so the plasmon can be many eV wide, and another zero could have counted. Its energy hasn't been tested against measurement."], "values": {"unscreened_plasma_energy_of_free_electrons_eV": 4.66, "least_unscreened_plasma_energy_over_polarisations_eV": 4.39, "polarisation_of_plasmon_and_onset": "in the direction in which the crystal conducts best", "lowest_plasmon_eV": 12.25, "interband_onset_eV": null, "reflectance_percent": {"450 nm": 60, "550 nm": 65, "633 nm": 65, "650 nm": 66}, "permittivity_at_633_nm": {"ε1": -10, "ε2": 22}, "interband_ε2": {"0.5 eV": 70, "0.75 eV": 61, "1 eV": 46, "1.25 eV": 38, "1.5 eV": 34, "2 eV": 21, "3 eV": 11, "5 eV": 6.1}, "plasmonic_quality_−ε1/ε2_at_633_nm": 0.46, "colour_CIELAB": {"L*": 84, "a*": -1, "b*": 4, "C*": 4}, "sunlight_absorbed_by_an_opaque_piece_percent": 33, "daylight_through_a_10_nm_film_percent": 21, "width_of_hyperbolic_range_eV": 0.0, "absorption_of_a_small_sphere_in_water_um2_per_um3": {"400 to 700 nm": 17, "700 to 1350 nm": 3.8}, "mean_interband_ε2_from_800_to_2500_nm": 48}, "structure": {"cell": {"a": 5.628, "b": 5.309, "c": 5.992, "beta": 91.44}, "sites": [["Y", "2e", 0.1576, 0.25, 0.1635], ["Au", "2e", 0.6493, 0.25, 0.9539], ["Zn", "2e", 0.9431, 0.25, 0.6151], ["Zn", "4f", 0.3436, 0.0044, 0.6607]], "relaxed_in": "r²SCAN", "starting_structure": "a calculated one from the Alexandria database"}, "ground_state": {"method": "r²SCAN", "program": "dft", "energy_above_hull_meV_per_atom": 39, "magnetic_order": "none"}, "notes_on_the_results": {"notes": ["The free electrons' plasma energy is 4.66 eV (5.0 at 38° from c, 4.5 at 36° from a and 4.4 along b). The plasmon is given for light polarised in the direction in which the crystal conducts best. That polarisation's ε₁ first rises through zero at 3.01 eV, but with an ε₂ of 9.0 that is too damped to count as a plasmon. The lowest zero that is sharp, or has little loss, is the plasmon at 12.25 eV.", "For light polarised in the direction in which the crystal conducts best, the ε₂ of the transitions between bands is already over 1 at 0.3 eV, the lowest energy that is looked at, so no onset is given. A clear window, in which it stays under 1 just above the plasmon, is looked for only where the plasmon lies under 5 eV.", "At 633 nm, by axis, ε is −16 + 31i along b, −14 + 15i at 33° from a and −1.0 + 20i at 31° from c. Depending on the polarisation, the reflectance runs from 55 to 70%, a contrast of 15 points.", "The absorption of a small sphere of it in water has no strong, clear peak between 0.5 and 5 eV, but rises to 84 μm² per μm³ by 5 eV. The sphere's plasmon needs ε₁ near −3.5 and a small ε₂.", "From 2.95 eV to 3.54 eV, ε₁ is negative for one polarisation and positive for another, and that is the widest of several such stretches. But to count as hyperbolic it has to be larger in size than ε₂ in both, and no such range is 0.05 eV wide. Within that stretch it comes nearest at 3.12 eV, where ε is −9.0 + 9.7i along b and 0.48 + 11i at 29° from c."]}, "run_times": {"this_property": ["r²SCAN single point with independent-particle optics (10 atoms, 320 k-points, 80-point k-mesh for the optics, 131 bands, k·p interpolation between the k-points): 57 s on 4 vCPUs (AMD EPYC)."]}}